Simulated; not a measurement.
{"step": "Al(N(CH3)3)* → Al* + N(CH3)3*", "face": "IrAl(110)", "about": "Part of a network of reactions for the thermal atomic layer deposition of IrAl on itself. The slab was cut from the crystal at rev-vdW-DF2's lattice (a = 3.006 Å), and is 6.5 Å thick, with its lowest 50% of atoms held and Al and Ir outermost. In rev-vdW-DF2 it had the lowest surface energy, by only 1 to 3%, of 8 endings of 5 low-index faces that aren't polar, each in its smallest cell, at chemical potentials midway between those of the film's equilibria with its two neighbouring solids. In rev-vdW-DF2's tests of this slab with Cl, CO and an adatom, a finer k-mesh than the energies' moved an energy of adsorption by up to 0.04 eV (2.2%), a wider cell (where the site was the same) by 0.02 eV (1.0%), and more held layers by 0.08 eV (4.1%), where the percentages are of those energies' mean size.", "method": "Plane-wave PAW DFT in our DFT code. rev-vdW-DF2 made the structures and vibrations, from starts that learned potentials proposed, and r²SCAN+rVV10, optB88-vdW and RPBE are single points on those structures. optB88-vdW is close kin to rev-vdW-DF2, so their agreement shows little, and RPBE has no dispersion, so it binds large fragments too weakly. A star marks what is adsorbed. Each fragment is alone in its cell on a clean face, where a film that grows is crowded and rough. Energies are electronic, with no zero-point energy unless they say so. The slab is Al32Ir32, with its lowest 32 atoms held, in a cell of 1.02 nm² by 25 Å, with a dipole correction. Its k-mesh is 2×2 shifted for structures and 3×3 for energies, which are extrapolated from a Gaussian smearing of 0.2 eV. Each energy had a search for lower electronic states. rev-vdW-DF2's also tested for a magnet, and the other methods have spin only where it found one. Wavenumbers are with the slab held still, so by the reduced mass the stretch of a bond to one of its atoms is too low, by up to about half where that atom is much the lighter. Reactants and products are each at their lowest found, and apart, from runs that aren't among those timed here. Atoms count as bonded within 1.22 times the sum of their covalent radii plus 0.1 Å, and hollows of different stacking aren't told apart.", "search": "The learned potential PET-MAD began 18 scans and 40 guesses with the bonds half made, and refined the lowest, which it also tried at 24 other places. Another learned potential climbed from 32 copies of the lowest tops. DFT tried 3 of the lowest paths, and a lower one may exist. Moves between sites and conformers are taken to be faster than the step. One calculator jumped between all these structures, which is the likely cause of any warning on its trajectory's energy.", "known_errors": ["Against 15 barriers of small molecules on Ru, Rh, Ir and NiAl, derived from measurements (three are those of functionals that match molecular beams, one of them RPBE), the mean absolute error was 0.41 eV (46% of the mean size) in rev-vdW-DF2, 0.50 (55%) in r²SCAN+rVV10, 0.35 (39%) in optB88-vdW and 0.16 (18%) in RPBE. On average rev-vdW-DF2 put the 7 from the gas 0.56 eV (77%) too low, the 5 splittings on the surface 0.29 eV (31%) too low and the 3 recombinations 0.28 eV (22%) too high. In rev-vdW-DF2, 29 differences between them of over 0.2 eV (0.87 on average) were 58% off, and 86% had the right sign. So rev-vdW-DF2 missed our pass mark (0.2 eV and 25%, with differences under 50% off and 85% right in sign). RPBE met it. Trends between faces are barely tested. No measured case had a halogen, a precursor or a large ligand, or was on Mo or a silicide.", "In all 26 whole reactions that were checked against tabulated enthalpies (of metal halides, carbonyls and RuO₄), all four methods put the way from the gaseous precursor to the film too far uphill, by a mean 1.6 to 1.9 eV a molecule (47% to 57% of the mean size). Their spread doesn't show this error, and how it's shared among the steps is unknown.", "A random 162 steps were searched again on PET-MAD alone, about three times as hard and from another seed. In rev-vdW-DF2 its top was over 0.1 eV lower (about 14% of a typical barrier) in 24, and that much higher in 11. Only 10 of the lower ones were converged saddles that lead to the products, and those were at most 0.5 eV lower.", "As a test of the program alone, VASP made r²SCAN+rVV10 single points on the same structures for 1099 steps of smaller fragments without spin. Its barriers differed from our DFT code's by a mean 0.004 eV (0.6% of their mean size), and by at most 0.03."], "outcome": "The top is a saddle that was converged on DFT's forces, with a negative curvature along its mode. DFT relaxations from its two sides gave the structures before and after it. Those could stop at 0.05 eV/Å, so either may be a shelf and no true minimum.", "top_above_the_reactants_eV": {"rev-vdW-DF2": 1.15, "r²SCAN+rVV10": 1.42, "optB88-vdW": 1.1, "RPBE": 1.13, "range": "0.32 eV, 27% of their mean size (0.32 eV without RPBE)"}, "reaction_energy_eV": {"rev-vdW-DF2": 0.47, "r²SCAN+rVV10": 0.67, "optB88-vdW": 0.4, "RPBE": 0.79, "range": "0.39 eV, 67% of their mean size (0.27 eV without RPBE)", "signs": "agree"}, "rates": {"about": "By transition-state theory, at kT/h over the highest in free energy of the top and the two sides, with no tunnelling, diffusion or count of equivalent paths. Where two fragments meet, a constant is per site, and is to be multiplied by both coverages. The adsorbate's atoms vibrate harmonically on a rigid slab, with imaginary modes and those under 50 cm⁻¹ raised to that, which understates the entropy of what is loosely bound.", "°C": [200, 300, 400], "forward": {"rev-vdW-DF2_zero_point_change_to_the_top_eV": -0.07, "rev-vdW-DF2_prefactor_over_the_top_at_300_°C_per_s": "1.5e+13", "log10_rate_constant_per_s": {"rev-vdW-DF2": [1.6, 3.7, 5.1], "r²SCAN+rVV10": [-1.2, 1.4, 3.1], "optB88-vdW": [2.2, 4.1, 5.5], "RPBE": [1.8, 3.9, 5.3], "range": [3.4, 2.7, 2.4], "range_without_RPBE": [3.4, 2.7, 2.4]}}, "backward": {"rev-vdW-DF2_zero_point_change_to_the_top_eV": -0.06, "rev-vdW-DF2_prefactor_over_the_top_at_300_°C_per_s": "3.9e+13", "log10_rate_constant_per_s": {"rev-vdW-DF2": [6.8, 8.1, 8.9], "r²SCAN+rVV10": [6.2, 7.5, 8.5], "optB88-vdW": [6.7, 7.9, 8.8], "RPBE": [10.6, 11.1, 11.5], "range": [4.4, 3.6, 3.0], "range_without_RPBE": [0.6, 0.6, 0.4]}}}, "in_rev-vdW-DF2": {"apart": {"Al(N(CH3)3)*": "Al to 2 Al and 2 Ir", "Al*": "Al to 2 Al and 2 Ir", "N(CH3)3*": "N to 1 Al"}, "along_the_path": {"before": {"eV_against_the_top_on_the_structures_mesh": -1.13, "parting_Al1–N6_Å": 2.03, "bonded": "Al to 2 Al and 2 Ir"}, "top": {"eV_against_the_top_on_the_structures_mesh": 0.0, "parting_Al1–N6_Å": 3.55, "bonded": "Al to 2 Al and 2 Ir"}, "after": {"eV_against_the_top_on_the_structures_mesh": -0.56, "parting_Al1–N6_Å": 4.12, "bonded": "Al to 2 Al and 2 Ir; N to 1 Al"}}, "at_the_top": {"bonds_to_the_slab_Å": {"Al1–Ir(s)": [2.4, 2.42], "Al1–Al(s)": [2.85, 2.88]}, "own_bonds_Å": {"C2–N6": 1.45, "N6–C7": 1.46, "N6–C11": 1.46}, "bader_charge_e": 1.15, "bader_charges_e": {"Al1": 1.19, "C2": 0.33, "N6": -0.97, "C7": 0.32, "C11": 0.33}, "work_function_eV": {"clean": 5.22, "with_it": 4.35}, "d_band_centre_of_the_bonded_atoms_when_clean_eV": -1.69, "largest_move_of_a_slab_atom_Å": 0.15, "wavenumbers_cm-1": "61i 34 47 58 79 91 145 228 266 276 289 321 368 414 419 816 1023 1029 1034 1077 1084 1164 1253 1258 1384 1390 1419 1423 1425 1430 1443 1452 1455 2808 2811 2824 2922 2951 2958 2986 2998 3000", "structure_Å": "Al1 0.00 0.00 1.70; C2 0.00 2.09 4.43; H3 -0.08 2.45 5.48; H4 -0.48 1.10 4.38; H5 1.07 1.98 4.18; N6 -0.63 3.00 3.49; C7 0.01 4.31 3.54; H8 1.07 4.22 3.26; H9 -0.05 4.77 4.55; H10 -0.48 4.99 2.82; C11 -2.06 3.10 3.73; H12 -2.29 3.51 4.74; H13 -2.52 3.76 2.97; H14 -2.53 2.11 3.64; Al(s) 1.81 -1.32 -0.11; Al(s) -1.81 1.24 -0.12; Ir(s) 0.89 1.21 -0.17; Ir(s) -0.88 -1.28 -0.15"}}, "run_times": ["a search for a fragment's poses with the learned potential PET-MAD (78 atoms): 370 s on 16 vCPUs (AMD EPYC).", "a search for a step's saddles with the learned potential PET-MAD (78 atoms): 866 s on 16 vCPUs (AMD EPYC).", "rev-vdW-DF2 search for a saddle and its ends in our DFT code, with the learned potential PET-MAD choosing the steps, 2 runs (78 atoms): 510 to 559 s each on 16 vCPUs (AMD EPYC, Intel Xeon).", "rev-vdW-DF2 relaxation of a slab in our DFT code (64 atoms): 18 s on 16 vCPUs (AMD EPYC).", "rev-vdW-DF2 single point on a slab in our DFT code, with a search for lower electronic states, 3 runs (64 to 78 atoms): 13 to 276 s each on 16 vCPUs (AMD EPYC, Intel Xeon).", "r²SCAN+rVV10 single point on a slab in our DFT code, with a search for lower electronic states, 2 runs (64 to 78 atoms): 79 to 120 s each on 16 vCPUs (AMD EPYC).", "optB88-vdW single point on a slab in our DFT code, with a search for lower electronic states, 2 runs (64 to 78 atoms): 30 to 41 s each on 16 vCPUs (AMD EPYC).", "RPBE single point on a slab in our DFT code, with a search for lower electronic states, 2 runs (64 to 78 atoms): 19 to 43 s each on 16 vCPUs (AMD EPYC, Intel Xeon).", "searches for saddles and their ends with a learned potential, and not DFT (78 atoms): 8 s on one shared H100.", "rev-vdW-DF2 force constants of an adsorbate by finite differences in our DFT code, 3 runs (78 atoms): 865 to 1,089 s each on 16 vCPUs (Intel Xeon)."]}